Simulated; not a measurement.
{"formula": "MnC12N4H8Se2Cl2", "space_group": "P-1", "property": "lattice thermal conductivity", "of": {"temperature_K": 300}, "method": {"name": "the phonons' Boltzmann equation with three-phonon, four-phonon and isotope scattering but none by spins, and wave-like tunnelling between branches, on forces from r²SCAN+rVV10", "program": "The DFT code, phono3py 4.13 and FourPhonon 1.3, with our own scripts for the force constants", "known_error": "Our test against measurement left out runs that failed such a check."}, "notes": ["The forces are those of the antiferromagnetic state that was calculated, at 0 K. Heat that the spins carry is left out, and so is their scattering of phonons. That scattering would lower the lattice's part, above all where the spins are disordered. In our test at 300 K, MnF₂, MnO and MnTe, and NiO and Fe₂O₃ with a U, came out at 0.7 to 1.4 times their measured conductivities, but Cr₂O₃ at 3.4 times.", "An element's sites are numbered in the order in which the structure lists them.", "Wavevectors q are in the reciprocal axes of the conventional cell.", "The remaining notes are on the crystal's structure and ground state.", "Without a U, the gap in r²SCAN+rVV10 of a compound with moments on an open d shell can be several times too narrow.", "r²SCAN+rVV10 can choose the wrong magnetic order, or give one to a crystal that really has none."], "caution": "Some of these results are doubtful; see the notes after them.", "structure": {"cell": {"a": 3.693, "b": 9.228, "c": 10.59, "alpha": 79.65, "beta": 82.22, "gamma": 82.74}, "sites": [["Mn", "1a", 0, 0, 0], ["C", "2i", 0.0635, 0.5066, 0.6842], ["C", "2i", 0.0593, 0.3545, 0.1363], ["C", "2i", 0.0739, 0.4803, 0.1858], ["C", "2i", 0.0934, 0.7675, 0.7821], ["C", "2i", 0.2078, 0.6217, 0.6015], ["C", "2i", 0.2217, 0.7556, 0.6482], ["N", "2i", 0.1335, 0.8967, 0.8161], ["N", "2i", 0.3535, 0.8744, 0.5759], ["H", "2i", 0.0519, 0.4023, 0.652], ["H", "2i", 0.1672, 0.3452, 0.0377], ["H", "2i", 0.195, 0.5737, 0.1255], ["H", "2i", 0.3136, 0.6145, 0.502], ["Se", "2i", 0.3326, 0.0133, 0.6742], ["Cl", "2i", 0.4911, 0.1687, 0.8959]], "relaxed_in": "r²SCAN+rVV10", "starting_structure": "a measured one from the Crystallography Open Database"}, "values": {"conductivity_W_per_m_K": null}, "ground_state": {"method": "r²SCAN+rVV10", "program": "dft", "energy_above_hull_meV_per_atom": 302, "magnetic_order": "antiferromagnetic"}, "notes_on_the_results": {"notes": ["The conductivity isn't settled, since much of the heat would pass by tunnelling between modes, which this method overestimates in a crystal of weakly bound layers, chains or molecules.", "The solution itself came to 1.45 W/(m K), as a mean over directions. That and the figures below may be far off, and count as no values. The force constants were fitted to the forces in 70 randomly displaced supercells, with Born charges found by perturbation theory with PBEsol+U, on the crystal as relaxed in that, with a U of 3.9 eV on Mn.", "By direction, the solution came to 1.44 W/(m K) along a, 1.05 along b and 1.82 along c, and its principal values are 0.81, 1.33 and 2.21. The lowest lies 32° from the normal to a and c. The lowest isn't settled, since much of it is tunnelling between modes, which this method overestimates across weakly bound layers or chains. The middle principal value, 1.33, may be too high, since 38% of it is tunnelling between modes, which this method overestimates across weakly bound chains or molecules.", "The heat capacity is 1.58 MJ/(m³ K). In displacements as large as classical thermal motion's, the cubic forces are 12% of the harmonic ones. The strongest bonds set that figure, which says little of a loosely held atom. Over all the modes, most of which carry little heat, the phonons' widths are on average 4.2% of their frequencies, and would be 2.0% without four-phonon scattering. Four-phonon collisions make 26% of the scattering of those that carry the heat.", "Half of the heat is carried by phonons below 44 cm⁻¹, and nine tenths below 111, in a spectrum that reaches 3210 and whose widest gap runs from 1631 to 3158. Half is carried by free paths of over 6.2 nm, in modes that hold 2.2% of the heat capacity. Half is carried by phonons that are faster than 1.7 km/s, and half by those that live longer than 3.8 ps. These medians follow whichever modes still carry the heat, so more scattering can raise them.", "By frequency, in steps of 20 cm⁻¹ from zero, the shares of the heat are 12, 34, 18, 13, 9, 5, 2, 1 and 1%, with 5% above 180. By branch, counted from the lowest at each wavevector, the first 6 carry 19, 25, 16, 8, 6 and 3%, and the other 81 together 23%.", "These are the 8 modes with the largest shares of the heat on this mesh of 165 wavevectors, each with its number of equivalent wavevectors, its frequency, speed and lifetime, and their joint share: branch 1 at q = (1/11, 0, 0), ×2, 13 cm⁻¹, 2.4 km/s, 22 ps, 3.9%; branch 3 at q = (1/11, 0, 0), ×2, 29 cm⁻¹, 3.2 km/s, 12 ps, 3.9%; branch 2 at q = (1/11, 0, 0), ×2, 14 cm⁻¹, 2.0 km/s, 24 ps, 3.0%; branch 3 at q = (0, 1/5, 0), ×2, 25 cm⁻¹, 2.9 km/s, 12 ps, 2.8%; branch 1 at q = (0, 1/5, 0), ×2, 10 cm⁻¹, 1.4 km/s, 26 ps, 1.4%; branch 2 at q = (0, 1/5, 0), ×2, 15 cm⁻¹, 2.0 km/s, 13 ps, 1.4%; branch 2 at q = (1/11, −1/5, 0), ×2, 24 cm⁻¹, 2.2 km/s, 10 ps, 1.3%; branch 2 at q = (1/11, 1/5, 0), ×2, 23 cm⁻¹, 2.1 km/s, 11 ps, 1.3%. The modes nearest Γ also stand for the longer waves that the mesh misses, so their shares, and those of the lowest frequencies, depend on the mesh. The four-phonon rates are sampled at random, so the lifetime and share of a mode that is scattered mostly that way can be far off.", "It would be 31% higher without four-phonon scattering, the same with one isotope of each element, and 2% lower by relaxation times, which treat every collision as resisting the flow. Tunnelling between modes gives 45% of it, or 0.65 W/(m K), which is left out of the shares of the heat above. Our own correction for the longest sound waves, which phono3py's mesh samples poorly, gives 7% of the conductivity. In grains of 100 nm, whose walls scatter every phonon, it is 1.36 W/(m K), or 94% as much. That includes 0.65 W/(m K) of tunnelling, which was calculated again with the walls' scattering added to the modes' widths. Of the heat in those grains, tunnelling aside, half is carried below 48 cm⁻¹ and nine tenths below 117, and the lowest three branches carry 55%. Tunnelling isn't calculated again for the mean values without four-phonon scattering and with one isotope of each element, but is held at 0.65 W/(m K).", "By the fitted force constants, the lowest optical mode at Γ is 45 cm⁻¹, with 36% of its kinetic energy on C (15% on C5 and 11% on C1), 23% on Cl, 21% on Mn and 10% on N; and the lowest mode of the waves that double the cell, at q = (0, 1/2, 0), is 18 cm⁻¹, moving the atoms mostly along a, with 43% of its kinetic energy on Se, 18% on Cl, 15% on Mn, 12% on C and 11% on N. Under 40 cm⁻¹ the fit can be off by tens of cm⁻¹, and can hide a weak instability. A mode can be low because its atoms are heavy, so these shares needn't show which atom is held most loosely.", "At 300 K its phonons are strongly damped. Heat then also shifts their frequencies, which is left out, and can change the value by a third or more. The widths and the four-phonon share may be too high, and the conductivity too low, since the crystal has stiff bonds, with phonons up to 3210 cm⁻¹, and where such bonds swing, as in a molecular ion, this method can overstate four-phonon scattering. Hydrogen's zero-point motion is large, and its effect on the force constants is left out. In our test, r²SCAN gave LiH 1.5 times its measured conductivity, and NaH 3 times a pressed pellet's.", "In its harmonic spectrum, by frozen waves, a mode at Γ or on the zone's boundary is too soft, beside the calculation's noise, to be sure of its frequency or that it's real."]}, "run_times": {"this_property": ["Drawing of randomly displaced supercells: 9 s on 4 vCPUs (AMD EPYC).", "r²SCAN+rVV10 single point, 74 runs (spin-polarised): from 23 s (174 atoms, 4 k-points) to 4.1 min (290 atoms, 9 k-points) on 16 vCPUs (AMD EPYC), summing to 83 min.", "PBEsol+U single point (58 atoms, 18 k-points, spin-polarised): 13 s on 16 vCPUs (AMD EPYC).", "PBEsol+U relaxation, 3 runs (58 atoms, spin-polarised): from 24 s (18 k-points, 2 steps) to 60 s (18 k-points, 13 steps) on 16 vCPUs (AMD EPYC), summing to 2.3 min.", "PBEsol+U single point with band energies, 2 runs (58 atoms, 60 k-points, spin-polarised): 51 s (bands at 17 k-points) and 93 s (bands at 65 k-points) on 16 vCPUs (AMD EPYC).", "PBEsol+U DFPT permittivity and Born charges with their ground state (58 atoms, 24 k-points, further k-points of its own for the field's response, spin-polarised): 3.5 min on 16 vCPUs (AMD EPYC).", "phono3py and FourPhonon, phonon Boltzmann transport with three-phonon scattering and randomly sampled four-phonon processes, after a fit of force constants to given forces (29 atoms, 165 three-phonon q-points): 37 min on 32 vCPUs (AMD EPYC).", "Together these used 44 vCPU-hours."]}}